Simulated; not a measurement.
{"formula": "NiSbO2", "space_group": "R-3m", "property": "magnetic ground state among collinear orders", "method": {"name": "r²SCAN+U (U = 2.4 eV on Ni)", "program": "dft", "known_error": "On oxides and halides with a U in our tests, it told rightly whether a magnet has a net moment or is an antiferromagnet in 158 of 184, missed measured ordered moments by 0.3 μB on average, and gave an order to 10 of 11 that really have none. Its competing phases and elements may have used any of our builds. Put on one zero, their energies agreed within 0.13 meV per atom in nine of ten, but about one magnetic run in fifty ended in another state."}, "notes": ["The moments are spins alone, and a site's is that within a sphere whose radius is about 0.4 of its atom's shortest bond.", "The values with spin–orbit coupling rest on a further run, with no atom moved and the spins started along c. All the others leave it out."], "caution": "Some of these results are doubtful; see the notes after them.", "structure": {"cell": {"a": 3.119, "c": 18.47}, "sites": [["Ni", "3a", 0, 0, 0], ["Sb", "3b", 0, 0, 0.5], ["O", "6c", 0, 0, 0.3894]], "relaxed_in": "r²SCAN+U (U = 2.4 eV on Ni)", "starting_structure": "a calculated one from the Alexandria database"}, "values": {"magnetic_order": "antiferromagnetic", "kind_of_order_is_decided_in_this_method": false, "net_moment_μB_per_formula_unit": 0.0, "site_moments_μB": {"Ni": [1.67, -1.67], "O": [0.03, -0.03]}, "with_spin_orbit": {"sizes_of_spin_moments_μB": {"Ni": 1.67}}, "without_it_on_the_same_k_points": {"sizes_of_spin_moments_μB": {"Ni": 1.67}}, "list_of_orders": [{"order": "the ground state's order (spins opposed in 1/3 of the Ni–Ni pairs at 3.12 Å, 2/3 at 5.40 Å and 1/6 at 6.42 Å)", "energy_meV_per_magnetic_atom": -1.6}, {"order": "parallel spins", "energy_meV_per_magnetic_atom": 0}, {"order": "spins opposed in 2/3 of the Ni–Ni pairs at 3.12 Å, 1/3 at 5.40 Å and 2/3 at 6.42 Å", "energy_meV_per_magnetic_atom": 1.0}, {"order": "spins opposed in 2/3 of the Ni–Ni pairs at 3.12 Å, 1/3 at 5.40 Å and 1/3 at 6.42 Å", "energy_meV_per_magnetic_atom": 2.4}]}, "ground_state": {"method": "r²SCAN+U", "program": "dft", "energy_above_hull_meV_per_atom": 285}, "notes_on_the_results": {"notes": ["By their coarse meshes of k-points, the list's energies can be several meV off.", "The lowest calculated mixture of competing phases rests on the fitted energy of Ni, with which that metal's compounds are usually off by 0.1 eV for each of its atoms, and seldom by over 0.3. Alloys and other metal-rich compounds of Ni are left out in r²SCAN+U, and one of them might lower the mixture.", "The magnetic order is undecided, since the lowest states are too close to rank with confidence. One of them has a net moment of 1.8 μB per formula unit, and the values are for another. Spins are opposed in 1/3 of the Ni–Ni pairs at 3.12 Å. The spins form (101) layers 2.7 Å apart, two up and two down.", "This is the lowest state found from nine collinear starts. The list's distances and energies, per Ni, are from rougher runs with fewer k-points, on the structure relaxed from parallel spins. With the two compared states relaxed and with the full k-points, this state lies 1.3 meV per Ni below parallel spins. The list leaves out further states, from +5.3 up.", "The electrons with a U may settle in several states, and this is the lowest that a search found in this cell.", "The crystal comes out as a metal with its U, which suits insulators: a U favours moments, and an order of charges or orbitals that would open a gap can be missed."]}}